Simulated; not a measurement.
{"film": "amorphous HfSiO₄", "guest": "Ca", "charge": "+2", "method": "Plane-wave PAW DFT in our DFT code, at Γ, in fixed periodic cells with one added atom of the guest. Many starts were proposed by a learned potential, and r²SCAN found every structure here, with a cutoff of 330 eV, coarse grids and a held total spin. Energies are single points at those structures, with a free spin and the program's search for lower electronic states, in r²SCAN, r²SCAN+rVV10 and PBEsol at 570 eV, and in HSE06 and DD-PBE0 at 510 eV. (The cutoffs are smooth, and the program's warnings quote their upper ends, 10% higher.) Another method may prefer another site, spin or path than r²SCAN's. DD-PBE0 is PBE0 with 1/ε∞ of exact exchange, here 0.33. A full shell with a wide gap was tested for a magnetic state only in r²SCAN. There is no spin–orbit coupling, and no thermal or zero-point term. A cell's highest filled and lowest empty Kohn–Sham levels are given where they lie at the guest, shifted for its images, which can put them outside the gap.", "cells": "The film is modelled by 6 periodic cells, with no surface, which were chosen from 8 for a low energy, a wide gap and few dangling bonds. First the learned potential PET-MAD-S 1.6 quenched them from the melt at a median rate of about 70 K/ps, with springs to keep hot anions from pairing. r²SCAN, in an earlier build of our DFT code, then aged each by keeping whichever of over 100 local disturbances lowered it, and r²SCAN+rVV10 relaxed it to zero stress. This record uses 3 of them.", "check_against_measurements": "This film and charge haven't been checked. In the method's main check, which it missed, singly charged ions' barriers in SiO₂ and As₂Se₃ were about a quarter too low. Six looser comparisons were from 56% too low to 31% too high, and four disputed or doubtful measurements were missed by factors of 2 to 9.", "known_errors": "Cells' barriers scatter by a median 21% of their mean. A missed chain leaves a barrier too high, and a missed site too low. Searched twice as hard from another seed, 11 barriers under 2.8 eV moved by a mean of 7% (37% at worst). Higher ones are usually too high: 11 moved by a mean of 12% (39% at worst), mostly downwards. The RPA, at r²SCAN's structures, differed from 113 full shells' barriers by a mean of 4%, and VASP's r²SCAN from 14 barriers by 1%. In cells four times as large, 9 barriers at charge +1 moved by a mean of 1.4%, and 3 other saddles weren't found again. Real films have rarer and deeper traps, and other defects, than a few small cells do.", "film_alone": {"atoms_in_a_cell": {"Hf": 18, "O": 72, "Si": 18}, "density_g_per_cm3": 5.52, "r²SCAN_permittivity_at_Γ_as_a_median_of_three_cells": {"static": 8.7, "optical": 3.03}, "gap_at_Γ_eV": {"r²SCAN": 4.81, "r²SCAN+rVV10": 4.77, "PBEsol": 4.25, "HSE06": 5.96, "DD-PBE0": 7.52}}, "definitions": "A cell's barrier is the highest top on the lowest chain of hops found that takes the guest from its lowest site to a site at least 10 Å away, and counts from the lowest site. The search, in r²SCAN, pulled the guest from the low sites in many directions, ran elastic bands between some of them, converged the saddles that mattered, and relaxed to both sides of each. The other methods were run only at the first site and r²SCAN's one or two highest tops, so they can miss their own highest. It's that atom's own barrier, with no field and no other defect. The charge is the whole cell's, and the barrier has no correction for its images. The film's strain energy is that of its atoms as they stand, with the guest taken away, over the untouched film. Its lasting change compares the last site with the first, each emptied and relaxed. Two of the film's atoms count as bonded up to 0.33 Å over their covalent radii's sum, unless both are Si, Ge, B or P and they share two or more N, O or C neighbours. A bond is listed as broken or made only if their distance also changes by over 0.5 Å, and a metal's contacts with metals, Si or Ge aren't listed.", "this_charge's_mean_energy_over_the_stablest_at_mid-gap_eV": {"r²SCAN": 0.0, "HSE06": 0.0}, "methods_spread_percent_of_r²SCAN's": 11, "methods_agree_on_the_cells'_order": true, "by_cell": {"cell 1": {"search": "4 paths that a learned potential proposed, 187 pulls (3 of them drawing together atoms of the film that had lost a bond) and 4 bands met 60 sites and 19 converged saddles, in 6,957 force calls, of which the last 3,702 gained little or nothing.", "r²SCAN": {"lowest_site": {"film's_bonds_changed": {"broken": {"Hf–O": 2}, "made": {"Hf–O": 3}}, "neighbours_Å": "O 2.28, O 2.34, O 2.47, O 2.53, O 2.54, O 2.69, O 2.72", "guest's_Bader_charge_e": 1.68, "cell's_moment_μB": 0, "film's_strain_energy_eV": 1.51, "atoms_within_3.6_Å_of_the_guest_xyz": "O 2.06 -0.88 -0.46; O 0.54 0.98 2.06; O 0.15 -0.04 -2.47; O 0.38 -2.14 1.29; O -2.38 -0.84 0.31; O -2.03 0.83 -1.55; O 1.05 2.35 -0.88; Si -1.12 0.94 -2.89; Si -0.48 2.31 2.33; Si -3.20 -0.09 -0.90; O -1.97 2.02 1.81; Hf 2.40 -2.40 0.90; Si 1.83 0.46 2.97; Si 3.33 -0.14 -1.19; Si 0.22 -1.50 -3.25"}, "highest_top": {"distance_from_the_lowest_site_Å": 5.6, "film's_bonds_changed_since_then": {"broken": {"Hf–O": 2}, "made": {"Hf–O": 1, "Si–O": 1}}, "neighbours_Å": "O 2.19, O 2.20, O 2.24, O 2.31, O 2.49, O 2.95", "guest's_Bader_charge_e": 1.61, "cell's_moment_μB": 0, "film's_strain_energy_eV": 2.16, "atoms_within_3.6_Å_of_the_guest_xyz": "O 0.22 -0.09 2.18; O -0.95 1.63 -1.13; O -0.09 -2.04 -0.92; O 1.52 -0.25 -1.72; O 0.17 2.20 1.15; Si 0.61 -1.49 -2.31; Si 0.80 1.42 2.44; Si -0.44 2.90 -0.23; O -0.39 -2.43 1.63; Si -0.92 -1.22 2.59; Si -0.69 -3.11 0.17; O -0.67 -0.77 -3.04; O -2.37 -0.79 2.03; Hf -2.01 0.75 -2.63; O -3.18 -0.04 -1.34; O 2.92 1.94 -0.32; O 2.39 1.36 2.24"}, "hops": [{"top_eV": 1.58, "neighbours_at_the_top_Å": "O 2.24, O 2.26, O 2.33, O 2.33, O 2.67, O 2.80, O 2.95", "next_site_eV": 0.58, "neighbours_there_Å": "O 2.30, O 2.31, O 2.35, O 2.36, O 2.54, O 2.63, O 2.81", "guest_moves_Å": 5.5, "film's_largest_move_Å": 0.9, "lesser_sites_passed": 1}, {"top_eV": 2.59, "neighbours_at_the_top_Å": "O 2.19, O 2.20, O 2.24, O 2.31, O 2.49, O 2.95", "next_site_eV": 0.56, "neighbours_there_Å": "O 2.35, O 2.37, O 2.44, O 2.46, O 2.48, O 2.50, O 2.71, O 2.73", "guest_moves_Å": 5.2, "film's_largest_move_Å": 1.1, "lesser_sites_passed": 1}, {"top_eV": 1.95, "neighbours_at_the_top_Å": "O 2.27, O 2.31, O 2.43, O 2.53, O 2.96", "next_site_eV": 0.7, "neighbours_there_Å": "O 2.36, O 2.48, O 2.52, O 2.65, O 2.84, O 2.87, O 2.94, O 2.99", "guest_moves_Å": 4.1, "film's_largest_move_Å": 0.5}], "film's_bonds_changed_at_the_end": {"broken": {"Hf–O": 3}, "made": {"Hf–O": 2}}, "lasting_change_in_the_film_eV": 0.0}}, "cell 2": {"search": "206 pulls and 8 bands met 44 sites and 13 converged saddles, in 5,815 force calls, of which the last 3,803 gained little or nothing.", "r²SCAN": {"lowest_site": {"film's_bonds_changed": {"broken": {"Hf–O": 1}}, "neighbours_Å": "O 2.36, O 2.43, O 2.45, O 2.47, O 2.62, O 2.68, O 2.81, O 3.00", "guest's_Bader_charge_e": 1.68, "cell's_moment_μB": 0, "film's_strain_energy_eV": 1.82, "atoms_within_3.6_Å_of_the_guest_xyz": "O -1.53 -1.46 -1.07; O -0.39 -1.96 1.39; O 1.10 -1.96 -0.97; O -1.82 1.22 -1.14; O -1.49 1.05 1.88; O 2.33 1.14 0.67; O 0.97 2.50 -0.84; O 1.50 -0.34 2.58; Hf -0.48 -3.12 -0.20; Si 2.05 1.10 2.29; Si 2.55 2.24 -0.52; Hf -3.02 -0.44 -1.63; Si -0.79 2.43 2.48; O 0.85 2.18 2.68"}, "highest_top": {"distance_from_the_lowest_site_Å": 4.8, "film's_bonds_changed_since_then": {"broken": {"Hf–O": 1}, "made": {"Hf–O": 2}}, "neighbours_Å": "O 2.14, O 2.16, O 2.25, O 2.27, O 2.30", "guest's_Bader_charge_e": 1.57, "cell's_moment_μB": 0, "film's_strain_energy_eV": 2.25, "atoms_within_3.6_Å_of_the_guest_xyz": "O 1.60 -1.32 -0.55; O -1.09 1.67 -0.82; O -0.56 -1.93 1.01; O 1.62 1.44 -0.67; O -1.93 0.25 1.22; Si -2.46 1.33 0.06; Si -1.86 -1.32 1.78; Hf 3.15 0.21 0.13; Hf 0.49 2.89 -1.26; Hf 1.32 -2.86 0.85; Hf 1.78 -1.69 -2.56; O 0.24 -2.91 -2.08"}, "hops": [{"top_eV": 2.45, "neighbours_at_the_top_Å": "O 2.18, O 2.33, O 2.38, O 2.52, O 2.52, O 2.59, O 2.75", "next_site_eV": 1.23, "neighbours_there_Å": "O 2.38, O 2.42, O 2.46, O 2.53, O 2.57, O 2.58, O 2.90, O 2.92", "guest_moves_Å": 4.0, "film's_largest_move_Å": 0.4}, {"top_eV": 2.47, "neighbours_at_the_top_Å": "O 2.14, O 2.16, O 2.25, O 2.27, O 2.30", "next_site_eV": 1.08, "neighbours_there_Å": "O 2.34, O 2.36, O 2.36, O 2.43, O 2.44, O 2.48, O 2.87", "guest_moves_Å": 3.5, "film's_largest_move_Å": 0.9, "lesser_sites_passed": 1}, {"top_eV": 1.4, "top_is": "the highest point of a pull or a band, as no saddle converged", "neighbours_at_the_top_Å": "O 2.30, O 2.37, O 2.41, O 2.54, O 2.55, O 2.81, O 2.86, O 2.99", "next_site_eV": 1.03, "neighbours_there_Å": "O 2.42, O 2.43, O 2.45, O 2.48, O 2.59, O 2.66", "guest_moves_Å": 2.7, "film's_largest_move_Å": 0.4, "lesser_sites_passed": 2}, {"top_eV": 1.32, "neighbours_at_the_top_Å": "O 2.34, O 2.40, O 2.43, O 2.58, O 2.70, O 2.85, O 2.99", "next_site_eV": 0.12, "neighbours_there_Å": "O 2.33, O 2.35, O 2.42, O 2.44, O 2.45, O 2.48", "guest_moves_Å": 2.7, "film's_largest_move_Å": 1.0, "lesser_sites_passed": 1}, {"top_eV": 0.93, "neighbours_at_the_top_Å": "O 2.23, O 2.49, O 2.72, O 2.75, O 2.88", "next_site_eV": 0.42, "neighbours_there_Å": "O 2.19, O 2.39, O 2.40, O 2.44, O 2.66", "guest_moves_Å": 3.4, "film's_largest_move_Å": 0.7, "lesser_sites_passed": 2}, {"top_eV": 1.01, "neighbours_at_the_top_Å": "O 2.12, O 2.28, O 2.32, O 2.33", "next_site_eV": 0.0, "neighbours_there_Å": "O 2.36, O 2.43, O 2.45, O 2.47, O 2.62, O 2.68, O 2.81, O 3.00", "guest_moves_Å": 2.9, "film's_largest_move_Å": 0.5}], "film's_bonds_changed_at_the_end": "none", "lasting_change_in_the_film_eV": 0.0}}, "cell 3": {"search": "8 paths that a learned potential proposed, 288 pulls (4 of them drawing together atoms of the film that had lost a bond) and 13 bands met 65 sites and 24 converged saddles, in 8,637 force calls, of which the last 3,848 gained little or nothing.", "r²SCAN": {"lowest_site": {"film's_bonds_changed": {"broken": {"Hf–O": 1, "Si–O": 1}, "made": {"Si–O": 1}}, "neighbours_Å": "O 2.29, O 2.30, O 2.35, O 2.46, O 2.61, O 2.95", "guest's_Bader_charge_e": 1.66, "cell's_moment_μB": 0, "film's_strain_energy_eV": 1.53, "atoms_within_3.6_Å_of_the_guest_xyz": "O -1.84 -1.14 -0.76; O 1.09 2.02 0.20; O 0.58 -1.10 -2.00; O 0.08 -1.81 1.66; O -0.53 1.56 -2.02; O 2.23 -1.90 0.30; O -2.87 0.88 0.50; O 3.13 0.40 0.92; Si -3.26 -0.49 -0.30; O -1.13 0.57 3.10; Hf -0.98 -2.32 -2.21; Si 2.68 1.94 0.58; Si 1.43 -2.71 1.45; Hf 0.00 3.28 -1.03"}, "highest_top": {"distance_from_the_lowest_site_Å": 7.3, "film's_bonds_changed_since_then": {"broken": {"Si–O": 1}, "made": {"Hf–O": 1, "Si–O": 1}}, "neighbours_Å": "O 2.16, O 2.30, O 2.56, O 2.69, O 2.71, O 2.90", "guest's_Bader_charge_e": 1.68, "cell's_moment_μB": 0, "film's_strain_energy_eV": 1.71, "atoms_within_3.6_Å_of_the_guest_xyz": "O 1.95 -0.85 0.39; O -2.11 0.78 -0.48; O 0.61 0.38 2.46; O -0.95 2.09 1.41; O -0.78 0.18 -2.59; O -1.84 -0.15 2.24; Si -1.87 2.31 0.08; Si -0.85 1.04 2.67; Si -2.38 0.11 -1.97; O -0.86 2.95 -0.99; O -0.03 -3.41 0.27; O -2.63 -1.44 -1.78; Hf 2.49 -0.19 2.52; Hf 1.87 -3.01 0.44; O 3.10 0.72 -1.67"}, "hops": [{"top_eV": 1.13, "neighbours_at_the_top_Å": "O 2.19, O 2.30, O 2.43, O 2.55", "next_site_eV": 0.49, "neighbours_there_Å": "O 2.21, O 2.30, O 2.32, O 2.56", "guest_moves_Å": 3.4, "film's_largest_move_Å": 0.7, "lesser_sites_passed": 1}, {"top_eV": 0.7, "neighbours_at_the_top_Å": "O 2.15, O 2.31, O 2.43, O 2.67, O 2.95, O 2.96", "next_site_eV": 0.01, "neighbours_there_Å": "O 2.31, O 2.34, O 2.44, O 2.55, O 2.58, O 2.63, O 2.87", "guest_moves_Å": 2.5, "film's_largest_move_Å": 0.7, "lesser_sites_passed": 1}, {"top_eV": 0.85, "neighbours_at_the_top_Å": "O 2.31, O 2.34, O 2.43, O 2.58, O 2.58, O 2.63, O 2.76", "next_site_eV": 0.12, "neighbours_there_Å": "O 2.31, O 2.35, O 2.41, O 2.58, O 2.58, O 2.59, O 2.69", "guest_moves_Å": 0.1, "film's_largest_move_Å": 1.1, "lesser_sites_passed": 1}, {"top_eV": 2.01, "neighbours_at_the_top_Å": "O 2.16, O 2.30, O 2.56, O 2.69, O 2.71, O 2.90", "next_site_eV": 0.96, "neighbours_there_Å": "O 2.28, O 2.29, O 2.45, O 2.51, O 2.62, O 2.64", "guest_moves_Å": 4.3, "film's_largest_move_Å": 0.4}, {"top_eV": 1.77, "neighbours_at_the_top_Å": "O 2.16, O 2.24, O 2.31, O 2.43, O 2.93", "next_site_eV": 1.35, "neighbours_there_Å": "O 2.25, O 2.26, O 2.28, O 2.35, O 2.44, O 2.44", "guest_moves_Å": 3.0, "film's_largest_move_Å": 0.4, "lesser_sites_passed": 1}], "film's_bonds_changed_at_the_end": {"broken": {"Si–O": 1}, "made": {"Hf–O": 1, "Si–O": 1}}, "lasting_change_in_the_film_eV": 0.25}}}, "doubts": ["Some of these results are doubtful; see the notes after them."], "notes_on_the_results": {"doubts": ["In cell 2 a clearly lower chain goes 9.5 Å, so the barrier depends much on the distance that is asked."]}, "run_times": ["further relaxations at one charge, in r²SCAN at the searches' cutoff, in our DFT code, 3 runs (109 atoms): 64 to 76 s each on one H100.", "a stretch of the search for hops, in r²SCAN at the searches' cutoff, in our DFT code, 5 runs (109 atoms): 354 to 806 s each on one H100.", "searches for saddles and their ends with a learned potential, and not DFT, 4 runs (109 atoms): 250 to 386 s each on one shared H100.", "saddles from proposed paths, in r²SCAN at the searches' cutoff, in our DFT code, 2 runs (109 atoms): 51 to 98 s each on one H100.", "single points in r²SCAN, with the search for lower states, in our DFT code, 9 runs (108 to 109 atoms): 99 to 772 s each on 8 vCPUs (AMD EPYC 9755).", "single points in r²SCAN, then r²SCAN+rVV10, then PBEsol, with the search for lower states, in our DFT code, 7 runs (109 atoms): 151 to 265 s each on 8 vCPUs (AMD EPYC 9755).", "single points in HSE06, then DD-PBE0, with the search for lower states, in our DFT code, 7 runs (109 atoms): 17 to 32 s each on one H100.", "relaxations of the film with the guest taken out, in r²SCAN at the searches' cutoff, in our DFT code, 3 runs (108 atoms): 273 to 604 s each on 4 vCPUs (AMD EPYC 9755).", "bands that could complete a lower chain, in r²SCAN at the searches' cutoff, in our DFT code, 2 runs (109 atoms): 23 to 36 s each on one H100."]}